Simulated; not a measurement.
{"formula": "Ag2Ga2SeS3", "space_group": "C2", "property": "point defect", "of": {"defect": "V on Ga's site"}, "method": {"name": "DD-RSH-CAM supercell at one k-point, with the atoms held where r²SCAN left them after a search in PBEsol, and corrected for its size", "program": "Our DFT code for the hybrid's energies, with VASP 6.6.1 for the search and the defect's orbitals, our DFT code for the band gap and the permittivities, and pydefect 0.10.1 for the correction", "known_error": "Only four levels of V to Ni in semiconductors were checked, which were 0.5 eV from measured ones on average and up to 1.2. Those checks against measurement, and any on this hybrid's levels in the notes, took its energies from VASP, and weren't repeated with our DFT code's, which are used here."}, "notes": ["Charges from +2 to −2 were calculated, in a supercell of 48 atoms whose images lie 10.6 Å apart. There, at one mean-value k-point, away from Γ, VASP relaxed 25 defect structures with PBEsol, and then, with r²SCAN, the best at each charge that the defect held. A relaxation stops, often at its first step in the second functional, once it is predicted to gain under 4 meV more in the first or 8 meV in the second, and that gain is counted. One that runs out of steps may have up to 50 meV left. The size correction (after Kumagai and Oba) uses a static permittivity of 9.4 to 9.6 by axis.", "Where V has a partly filled d or f shell, its levels are less sure, since its structures and spins are r²SCAN's, and a hybrid too can misplace such a shell.", "Only the nearest neighbours are listed, so longer bonds may be left out.", "The remaining notes are on the crystal's structure and ground state.", "r²SCAN puts Cu's and Ag's filled d levels too high, so such a compound's gap is typically 0.6 to 1.1 eV too narrow, and can close."], "structure": {"cell": {"a": 11.988, "b": 5.763, "c": 5.877, "beta": 118.54}, "sites": [["Ag", "4c", 0.135, 0, 0.871], ["Ga", "4c", 0.126, 0.4825, 0.3803], ["Se", "2a", 0, 0.7101, 0], ["S", "2b", 0, 0.2732, 0.5], ["S", "4c", 0.249, 0.2322, 0.2919]], "relaxed_in": "r²SCAN", "starting_structure": "a calculated one from the Materials Project"}, "values": {"host_band_gap_eV": 2.54, "stable_charges": [0, -1], "transition_levels": [{"charges": "0/-1", "above_valence_band_eV": 2.27, "below_conduction_band_eV": 0.27}]}, "ground_state": {"method": "r²SCAN", "program": "our DFT code", "energy_above_hull_meV_per_atom": 3, "magnetic_order": "none"}, "notes_on_the_results": {"notes": ["VASP then ran DD-RSH-CAM on four of the defect's structures and on the perfect cell, with the atoms held. Those are the states that were stable in r²SCAN or might become so, and the hybrid hasn't tested any other charge. The valence-band top is the perfect cell's highest level, moved by r²SCAN's step from its k-point to the true top, and the gap of 2.5 eV is DD-RSH-CAM's by our DFT code. DD-RSH-CAM's share of exact exchange falls from 100% at short range to 15% at long range, which is the inverse of the crystal's electronic permittivity, and is half way between at 0.4 Å. Our DFT code then ran each of VASP's DD-RSH-CAM supercells again, with its own PAW files, starting from VASP's spins, and sought no other spin. The hybrid's energies and forces, the potentials for its size corrections and the perfect cell's levels are all our DFT code's. VASP's runs give only the shapes and heights of the defect's orbitals, which decide whether a state counts, and the atoms' shares of the spin.", "As the Fermi level rises through the gap, the defect's charge goes from 0 to −1. (0/−1) lies 2.27 eV above the valence-band top and 0.27 eV below the conduction-band bottom. No positive state was found to be stable in the gap (though the crossing (+1/0) lies only 0.05 eV inside the valence band).", "Counting from the valence-band top, the study from r²SCAN's energies, in HSE06's gap of 2.0 eV, has (+2/+1) at 0.04 eV; (+1/0) at 0.68 eV. That puts (+2/+1) 1.99 eV and (+1/0) 1.35 eV below HSE06's conduction-band bottom.", "At a charge of 0, with two unpaired electrons and 93% of the atoms' spin on one V, it has 3 S at 2.32 Å and 1 Se at 2.45 Å, where Ga had 3 S at 2.29 Å and 1 Se at 2.40 Å. At a charge of −1, with three unpaired electrons and 95% of the atoms' spin on one V, it has 3 S at 2.38 Å and 1 Se at 2.50 Å, where Ga had 3 S at 2.29 Å and 1 Se at 2.40 Å."]}, "run_times": {"this_property": ["Our DFT code, r²SCAN DFPT permittivity and Born charges with their ground state (8 atoms, 128 k-points, 726-point k-mesh for the density and further k-points of its own for the field's response): 1.9 min on 16 vCPUs (AMD EPYC).", "Our DFT code, RPA@r²SCAN dielectric matrix at one q-point with its ground state (8 atoms, 4 k-points, 744 empty bands, 150 eV screening cutoff): 15 s on 16 vCPUs (AMD EPYC).", "Our DFT code, DD-RSH-CAM single point (8 atoms, 100 k-points): 98 s on 16 vCPUs (AMD EPYC).", "Our DFT code, DD-RSH-CAM's screened stand-in single point with band energies (8 atoms, 100 k-points, bands at 3 k-points): 1.9 min on 16 vCPUs (AMD EPYC).", "Our DFT code, r²SCAN single point (8 atoms, 60 k-points): 12 s on 4 vCPUs (AMD EPYC).", "Our DFT code, HSE06 single point with band energies (8 atoms, 100 k-points, bands at 3 k-points): 99 s on 16 vCPUs (AMD EPYC).", "Our DFT code, r²SCAN single point with band energies (8 atoms, 5×5×5 k-mesh, bands at 4 k-points): 16 s on 4 vCPUs (AMD EPYC).", "Our DFT code, r²SCAN DFPT Γ-point phonons, permittivity and Born charges with their ground state (8 atoms, 128 k-points, 726-point k-mesh for the density and further k-points of its own for the field's response): 2.3 min on 16 vCPUs (AMD EPYC).", "pydefect, finite-size charge corrections, 28 runs: 2 to 4 s each on 4 vCPUs, summing to 71 s.", "Our DFT code, DD-RSH-CAM single point of a supercell, 5 runs (48 atoms, 1 k-point): from 91 s to 16 min (spin-polarised) on 4 vCPUs (Intel Xeon), summing to 48 min.", "Its runs, timed or not, include those on the perfect crystal, and the semilocal search for the defect's structures."]}}